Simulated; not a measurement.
{"formula": "CeS", "space_group": "Fm-3m", "property": "the elastic constants, and the bulk, shear and Young's moduli", "method": {"name": "small strains, starting from the crystal as relaxed in LDA", "program": "our DFT code", "run_in": "LDA", "as_run": ["Our DFT code strained the relaxed crystal, in LDA."], "in_general": "The cell is strained slightly along each independent direction, its atoms are relaxed, and the elastic constants are read from the stresses, in the ground state's own method and magnetic order. The moduli are Hill's means for a dense polycrystal at 0 K. They say how a perfect crystal gives at first, and nothing of when it yields or breaks. Our DFT code, VASP or ABINIT gives the forces and stresses, and our own scripts fit the constants to them. Outside our DFT code they also relax the atoms, and they correct VASP's stress for its cutoff."}, "notes": ["Our DFT code strained the relaxed crystal, in LDA."], "caution": "Some of these results are doubtful; see the notes after them.", "values": {"bulk_modulus_in_GPa": 105, "shear_modulus_in_GPa": 57, "Young's_modulus_in_GPa": 145}, "structure": {"cell": {"a": 5.567}, "sites": [["Ce", "4a", 0, 0, 0], ["S", "4b", 0.5, 0.5, 0.5]], "relaxed_in": "LDA", "starting_structure": "a measured one from the Crystallography Open Database"}, "notes_on_the_results": {"notes": ["Elastic constants in GPa (atoms relaxed under strains of about 2%): C₁₁ = 286, C₁₂ = 14.8, C₄₄ = 29.1.", "A polycrystal, by Hill's mean: bulk modulus 105 GPa, shear modulus 57.1 GPa, Young's modulus 145 GPa, Poisson's ratio 0.27. The crystal is so anisotropic that the mean is only a rough guide, since Reuss's and Voigt's bounds put the shear modulus between 42.5 and 71.8 GPa."]}, "run_times": {"this_calculation": ["Our DFT code, LDA relaxation in a fixed cell for the elastic constants, 2 runs (2 atoms, 21×21×21 k-mesh, 1 step): 4 to 10 s each on 16 vCPUs."]}}